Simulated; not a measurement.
{"formula": "LaAgF4", "space_group": "P4/mmm", "property": "relaxed structure and formation energy", "method": {"name": "r²SCAN", "program": "dft", "known_error": "On oxides and halides in our tests, it missed measured formation enthalpies by 0.07 eV per atom and volumes by 1% on average. Its competing phases and elements may have used any of our builds. Put on one zero, their energies agreed within 0.13 meV per atom in nine of ten, but about one magnetic run in fifty ended in another state."}, "notes": ["The hull is built from a list of measured and predicted phases of these elements, in the same method. Most of those were relaxed by a learned potential and then loosely by DFT, which in a few left the potential's cell as it was.", "In our tests the cohesive energies of 22 transition metals missed by 0.4 eV per atom on average, and a compound carries its elements' errors in proportion.", "The formation energy is relative to fcc Ag, double hcp La and F₂ molecules.", "Our list of phases has no other structure of this formula, so none was compared.", "r²SCAN puts Cu's and Ag's filled d levels too high, so such a compound's gap is typically 1 to 2 eV too narrow, and can close."], "caution": "Some of these results are doubtful; see the notes after them.", "values": {"formation_energy_eV_per_atom": -3.334, "energy_above_hull_meV_per_atom": 58, "cohesive_energy_eV_per_atom": 5.05, "band_gap_eV": 3.27, "gap_is_direct": true, "least_direct_gap_eV": 3.27, "density_g_per_cm3": 5.61, "volume_Å3_per_atom": 15.93, "magnetic_order": "none", "dimensions_of_bonding": 3, "is_polar": false, "nearest_neighbours_Å": {"La–F": 2.43, "Ag–F": 2.56}, "neighbours": {"Ag": "8 F at 2.56 Å [AgF₈ cube]", "La": "8 F at 2.43 Å [LaF₈ cube]", "F": "2 La at 2.43 Å and 2 Ag at 2.56 Å"}, "lowest_mixture_of_other_formulas": [{"formula": "LaF3", "space_group": "P-3c1", "share_of_atoms": 0.667, "formation_energy_eV_per_atom": -4.508, "structure_is_from": "the Materials Project"}, {"formula": "AgF", "space_group": "P6_3/mmc", "share_of_atoms": 0.333, "formation_energy_eV_per_atom": -1.159, "structure_is_from": "our own calculations"}], "energy_above_that_mixture_meV_per_atom": 58}, "structure": {"cell": {"a": 4.069, "c": 5.776}, "sites": [["Ag", "1a", 0, 0, 0], ["La", "1d", 0.5, 0.5, 0.5], ["F", "4i", 0, 0.5, 0.2694]], "relaxed_in": "r²SCAN", "before_relaxation": {"source": "a calculated one, made by putting other elements into a structure from the Materials Project or the Crystallography Open Database and relaxing it with the learned potential PET-OMat", "space_group": "P4/mmm", "cell": {"a": 4.093, "c": 5.917}, "sites": [["Ag", "1a", 0, 0, 0], ["La", "1d", 0.5, 0.5, 0.5], ["F", "4i", 0, 0.5, 0.2743]]}}, "notes_on_the_results": {"notes": ["A learned potential took the relaxation's first steps, and DFT finished it. Its relaxation looked for no distortion of lower symmetry, except any that an order of spins or orbitals brings. A separate calculation of its harmonic phonons, in the same method, gave an imaginary mode. That may mean that the crystal would distort at 0 K. These values are for the structure as given.", "Through its 8 F, Ag shares edges with 4 Ag and 8 La. Through its 8 F, La shares edges with 8 Ag and 4 La.", "The AgF in the mixture lies 20 meV per atom below a measured form, which is in space group Fm-3m (COD 9008598).", "No moments survive from a start with parallel spins.", "The band gap is direct, at Γ. The valence bands are as high at X, to within 0.01 eV."]}, "run_times": {"relaxation_and_ground_state": ["The learned potential PET-MAD, first guess at the structure, which DFT may not use (6 atoms): 15 s on 4 vCPUs (AMD EPYC).", "r²SCAN single point (6 atoms, 96 k-points, spin-polarised): 5 s on 4 vCPUs (Intel Xeon 6975P-C).", "r²SCAN relaxation, 2 runs (6 atoms): 5 s (96 k-points, 6 steps) and 6 s (392 k-points, 2 steps) on 4 vCPUs.", "r²SCAN single point with band energies, 2 runs (6 atoms, 96 k-points): 5 s (bands at 79 k-points) and 6 s (bands at 14 k-points) on 4 vCPUs.", "Together these used 2.8 vCPU-minutes."]}}